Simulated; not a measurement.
{"formula": "Sc2Mg", "space_group": "Cmcm", "property": "magnetic moments under pressure", "method": {"name": "r²SCAN, from cells of slightly less and more volume with the shape and atoms relaxed, at 0 K", "program": "our DFT code", "known_error": "In our tests of r²SCAN on three strongly magnetic metals, the net moment's fall with pressure was within 12% of the measured one in two of them, but three times too small in YFe₂, and in 29 crystals whose d ln m/d ln V was 1 or more, another meta-GGA found no magnetic order in half, and typically differed by a factor of two in the rest."}, "caution": "The crystal's structure or ground state is in some doubt; see the notes after the results.", "values": {"log_moment_slope_with_log_volume": 0.66, "hydrostatic_bulk_modulus_GPa": 51.6}, "structure": {"cell": {"a": 3.344, "b": 16.44, "c": 5.23}, "sites": [["Sc", "4c", 0, 0.1032, 0.25], ["Sc", "4c", 0, 0.7745, 0.25], ["Mg", "4c", 0, 0.4382, 0.25]], "relaxed_in": "r²SCAN", "starting_structure": "a calculated one from the Materials Project"}, "ground_state": {"method": "r²SCAN", "program": "our DFT code", "energy_above_hull_meV_per_atom": 6, "magnetic_order": "ferromagnetic", "kind_of_order_is_decided_in_this_method": false}, "repeats": [{"of": "a calculation under pressure", "report": ["This is VASP's calculation of the response to pressure, in r²SCAN, after the crystal was relaxed again.", "Under pressure: with 2% less and more volume (steps of 0.02 in ln V), and the shape and atoms relaxed, in the same magnetic order, the pressure changes by +1.07 and −1.00 GPa, which is a bulk modulus of 51.8 GPa.", "The integral of the spin density's size, which is 0.35 μB per atom, changes by −1.50% when squeezed and by +1.26% when stretched, so d ln m/d ln V is 0.69. The net moment changes by −0.016 and +0.013 μB per formula unit.", "To allow for noise, this repeat takes a kink 1.5 times as large as a first run would. It may leave a strained cell's shape less fully relaxed."], "run_times": {"this_calculation": ["The learned potential PET-OMat, finite-difference Hessian to precondition DFT's relaxation, 4 runs (6 atoms): 8 to 10 s each on 4 vCPUs, summing to 38 s."]}}], "notes_on_the_results": {"notes": ["With 2% less and more volume (steps of 0.02 in ln V), and the shape and atoms relaxed, in the same magnetic order, the pressure changes by +1.07 and −1.00 GPa, which is a bulk modulus of 51.6 GPa. Each 1% of volume changes a by 0.25%, b by 0.38% and c by 0.37%.", "The integral of the spin density's size, which is 0.35 μB per atom, changes by −1.49% when squeezed and by +1.17% when stretched, so d ln m/d ln V is 0.66. The net moment changes by −0.016 and +0.012 μB per formula unit.", "The remaining notes are on the crystal's structure and ground state.", "Learned potentials relaxed some other structures of this formula and put them higher, and DFT didn't calculate them, so one may still be lower.", "The magnetic order is undecided, since the lowest states are too close to rank with confidence. DFT often gives a metal weak moments that the real one lacks, so this one's may not be real."]}, "run_times": {"this_property": ["Our DFT code, r²SCAN relaxation in a fixed cell, 8 runs (6 atoms, 630 k-points, spin-polarised): from 16 s (2 steps) to 26 s (4 steps) on 16 vCPUs (AMD EPYC), summing to 2.8 min."]}}